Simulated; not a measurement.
{"material": "amorphous Zr₀.₈Al₀.₂O₁.₃₈N₀.₃₅ on GaN", "family": "amorphous insulators on GaN and silicon carbide", "design": {"channel": "GaN", "host": "Zr", "guest": "Al", "share": 0.2, "nitrogen": 0.2}, "what": "one cell of amorphous Zr₀.₈Al₀.₂O₁.₃₈N₀.₃₅", "formula": "Al8Zr32N14O55", "method": "Quenched from the melt with the learned potential PET-MAD, which also gave the vibrations, and relaxed with its cell in r²SCAN (our DFT code). The gap with vibrations is from one snapshot, so its difference from the gap at rest is noisy. A gap is at Γ. It passes over one filled level for every 20 anions, and up to as many empty ones that are spread over fewer than ten atoms. The optical permittivity is from r²SCAN in VASP.", "check_against_measurements": {"summary": "Barriers for holes were compared with 18 photoemission values from three groups, mostly of simple oxides on GaN. A change of insulator within one group's values was 0.63 eV off, against 1.03 eV for predicting no change, but among the metal oxides alone it was hardly better than predicting no change. Barriers for electrons failed the same check (1.6 eV off, no better than no change), and oxynitrides, the interface's own dipole and the other properties are unchecked.", "properties": {"barrier for holes": {"bar": "missed, with an error in a change of 0.63 eV, where 0.5 was allowed and predicting no change gives 1.03", "least_change_taken_as_resolved": "0.65 eV"}}, "failed": {"barrier for electrons": "an error in a change of 1.63 eV, against a bar of 0.50 and 1.60 for predicting no change"}}, "known_limit": "Against 12 measured cases on GaN and SiC, ten of this method's conduction edges were within about 0.8 eV, as often high as low. MgO's was about 3 eV too low, and that of an oxide of Al and Ti 1.5 eV too high. So a change in the barrier for electrons between insulators was no better than predicting none.", "caveats": ["By our own rule, a cell is partly crystallised if its cations' strongest Bragg peak is over half a perfect crystal's. Glassy ones have 0.15 to 0.4 of it, and some lie between.", "The hybrid's gaps of these glasses can miss those of real films by about 2 eV either way. Silica's is 9.9 eV against a measured 8.9 (Afanas'ev and Stesmans, 2000), and MgO's barriers on GaN are 2.3 eV for holes and 0.1 for electrons, against a measured 1.2 and 2.8 (Supardan and colleagues, 2019)."], "quench_ps": 13.8, "partly_crystallised": false, "density_g_cm3": 4.667, "optical_permittivity_zz": 4.641, "gap_ev": {"r2scan": 3.246, "hse06": 4.081, "dielectric_dependent_pbe0": 4.555, "dielectric_dependent_pbe0_with_vibrations": 4.326}, "cations": {"Al": {"anions_around": 4.125, "median_bond_angstrom": 1.812}, "Zr": {"anions_around": 6.344, "median_bond_angstrom": 2.145}}, "largest_force_left_ev_angstrom": 0.016, "structure_from_learned_potential": {"lattice_angstrom": [[11.423, 0.0, 0.0], [0.0, 11.423, 0.0], [0.0, 0.0, 11.423]], "sites_fractional": [["Zr", 0.8188, 0.8659, 0.0387], ["Al", 0.6419, 0.5273, 0.3129], ["Zr", 0.6504, 0.6567, 0.8721], ["O", 0.2813, 0.8423, 0.6533], ["Zr", 0.5928, 0.3925, 0.7832], ["O", 0.3545, 0.7704, 0.8584], ["Zr", 0.7927, 0.8793, 0.3371], ["O", 0.1042, 0.7205, 0.8186], ["O", 0.2849, 0.6042, 0.6797], ["N", 0.0737, 0.2913, 0.3221], ["O", 0.4208, 0.3485, 0.7208], ["Zr", 0.483, 0.9128, 0.8874], ["O", 0.7373, 0.9508, 0.9149], ["N", 0.7036, 0.9259, 0.4924], ["O", 0.5421, 0.0431, 0.7776], ["O", 0.6143, 0.8574, 0.2872], ["Zr", 0.6884, 0.1174, 0.856], ["O", 0.6208, 0.7288, 0.5689], ["Al", 0.041, 0.8299, 0.3619], ["Zr", 0.0938, 0.1916, 0.6419], ["Al", 0.0155, 0.9431, 0.5974], ["Zr", 0.2244, 0.3236, 0.4121], ["N", 0.633, 0.413, 0.6005], ["O", 0.7701, 0.1837, 0.0085], ["O", 0.9828, 0.0823, 0.5296], ["N", 0.5507, 0.5722, 0.7442], ["O", 0.8793, 0.4057, 0.06], ["Zr", 0.155, 0.5921, 0.2093], ["Zr", 0.2028, 0.8857, 0.8222], ["O", 0.8744, 0.5331, 0.6045], ["N", 0.1459, 0.3518, 0.5751], ["Zr", 0.6933, 0.3567, 0.0487], ["N", 0.5849, 0.803, 0.793], ["O", 0.2603, 0.6452, 0.0666], ["Zr", 0.9359, 0.3546, 0.8747], ["O", 0.535, 0.6377, 0.3243], ["Zr", 0.4106, 0.1714, 0.7843], ["O", 0.9685, 0.2484, 0.7458], ["Zr", 0.7409, 0.8538, 0.6655], ["O", 0.9701, 0.5265, 0.8493], ["Zr", 0.1076, 0.9336, 0.1334], ["Zr", 0.2612, 0.4296, 0.6901], ["O", 0.746, 0.9867, 0.1653], ["O", 0.594, 0.1824, 0.4483], ["O", 0.1157, 0.0012, 0.7031], ["N", 0.9566, 0.9552, 0.3086], ["Zr", 0.9385, 0.5735, 0.4433], ["Zr", 0.9586, 0.6636, 0.7174], ["O", 0.371, 0.228, 0.3623], ["O", 0.7601, 0.3341, 0.8518], ["O", 0.6278, 0.4879, 0.9465], ["O", 0.2256, 0.2173, 0.7664], ["Zr", 0.4518, 0.7136, 0.6873], ["O", 0.7569, 0.5587, 0.4138], ["O", 0.5422, 0.4116, 0.3611], ["O", 0.3361, 0.0061, 0.8189], ["O", 0.5509, 0.0561, 0.9954], ["O", 0.5288, 0.3183, 0.1157], ["O", 0.599, 0.2202, 0.6913], ["N", 0.4526, 0.1072, 0.1892], ["O", 0.7434, 0.0336, 0.6991], ["O", 0.7104, 0.4987, 0.1779], ["Zr", 0.5063, 0.3141, 0.5419], ["O", 0.1966, 0.1286, 0.4743], ["O", 0.063, 0.2625, 0.9809], ["Zr", 0.6017, 0.0633, 0.5871], ["Zr", 0.547, 0.9557, 0.1558], ["Zr", 0.0216, 0.3282, 0.1541], ["N", 0.3993, 0.6963, 0.5051], ["O", 0.4861, 0.9187, 0.5925], ["O", 0.9192, 0.742, 0.4082], ["O", 0.1157, 0.7852, 0.2334], ["O", 0.0604, 0.6285, 0.5716], ["O", 0.774, 0.6688, 0.7446], ["Al", 0.4667, 0.1915, 0.041], ["Zr", 0.2189, 0.7113, 0.5469], ["Zr", 0.8613, 0.5989, 0.1284], ["Zr", 0.6989, 0.5709, 0.5958], ["O", 0.2698, 0.4627, 0.2908], ["N", 0.2182, 0.891, 0.0068], ["O", 0.9713, 0.9314, 0.0243], ["O", 0.7147, 0.2358, 0.2211], ["N", 0.9185, 0.8324, 0.6605], ["N", 0.3827, 0.9528, 0.3878], ["O", 0.1348, 0.4502, 0.0981], ["O", 0.9512, 0.1571, 0.1839], ["O", 0.334, 0.216, 0.9643], ["Zr", 0.391, 0.5564, 0.3881], ["Al", 0.2038, 0.2817, 0.9126], ["Al", 0.8047, 0.1325, 0.1501], ["Zr", 0.546, 0.2442, 0.281], ["N", 0.4764, 0.8298, 0.0569], ["O", 0.1878, 0.0581, 0.2438], ["O", 0.4094, 0.1386, 0.6014], ["O", 0.9798, 0.5318, 0.2703], ["N", 0.1965, 0.4339, 0.8597], ["O", 0.2082, 0.6445, 0.3808], ["Zr", 0.316, 0.9923, 0.5459], ["Al", 0.3351, 0.0825, 0.2993], ["O", 0.3635, 0.4291, 0.5114], ["O", 0.0212, 0.638, 0.0694], ["Al", 0.33, 0.7741, 0.0201], ["Zr", 0.0446, 0.1125, 0.3557], ["Zr", 0.5226, 0.8242, 0.4365], ["Zr", 0.1337, 0.5786, 0.9363], ["O", 0.7934, 0.6931, 0.9846], ["O", 0.5494, 0.249, 0.9035], ["O", 0.8183, 0.7554, 0.1977], ["O", 0.1171, 0.8694, 0.4924]]}, "structure_after_r2scan": {"lattice_angstrom": [[11.36, 0.028, -0.071], [0.028, 11.474, 0.188], [-0.071, 0.188, 11.498]], "sites_fractional": [["Zr", 0.8138, 0.8628, 0.0451], ["Al", 0.6414, 0.5193, 0.3107], ["Zr", 0.6598, 0.6507, 0.8694], ["O", 0.2823, 0.8393, 0.6514], ["Zr", 0.5943, 0.3905, 0.7819], ["O", 0.3566, 0.7717, 0.8616], ["Zr", 0.7874, 0.8784, 0.3407], ["O", 0.1081, 0.7166, 0.8183], ["O", 0.2883, 0.6036, 0.6729], ["N", 0.0758, 0.2885, 0.317], ["O", 0.4228, 0.3473, 0.7185], ["Zr", 0.4914, 0.9091, 0.8879], ["O", 0.713, 0.9437, 0.9295], ["N", 0.7032, 0.932, 0.4957], ["O", 0.5418, 0.0461, 0.78], ["O", 0.6054, 0.8598, 0.2943], ["Zr", 0.6858, 0.1184, 0.8604], ["O", 0.6237, 0.7322, 0.5708], ["Al", 0.0356, 0.8338, 0.3584], ["Zr", 0.0891, 0.1956, 0.6388], ["Al", 0.0179, 0.9452, 0.5915], ["Zr", 0.2248, 0.3238, 0.4097], ["N", 0.6325, 0.4167, 0.6005], ["O", 0.7673, 0.1797, 0.0125], ["O", 0.9814, 0.0868, 0.5288], ["N", 0.5561, 0.5705, 0.742], ["O", 0.8815, 0.4025, 0.0607], ["Zr", 0.1518, 0.5964, 0.2084], ["Zr", 0.2039, 0.8821, 0.8183], ["O", 0.877, 0.5347, 0.6053], ["N", 0.1451, 0.3539, 0.5701], ["Zr", 0.6954, 0.3537, 0.051], ["N", 0.5877, 0.7971, 0.7938], ["O", 0.2583, 0.6469, 0.0676], ["Zr", 0.9353, 0.3544, 0.8728], ["O", 0.5294, 0.624, 0.3065], ["Zr", 0.4086, 0.1709, 0.7882], ["O", 0.9689, 0.2536, 0.7443], ["Zr", 0.7453, 0.8524, 0.6646], ["O", 0.9724, 0.5245, 0.849], ["Zr", 0.1057, 0.9387, 0.1263], ["Zr", 0.2619, 0.4303, 0.6854], ["O", 0.7438, 0.9829, 0.1697], ["O", 0.5935, 0.1803, 0.453], ["O", 0.1245, 0.0015, 0.6921], ["N", 0.9468, 0.96, 0.3133], ["Zr", 0.9372, 0.5752, 0.4442], ["Zr", 0.9665, 0.6621, 0.7133], ["O", 0.3687, 0.2271, 0.3566], ["O", 0.7609, 0.332, 0.8544], ["O", 0.6311, 0.4841, 0.9459], ["O", 0.2237, 0.2199, 0.7642], ["Zr", 0.4543, 0.7105, 0.6879], ["O", 0.7537, 0.5586, 0.4133], ["O", 0.5468, 0.4019, 0.3622], ["O", 0.3372, 0.0029, 0.815], ["O", 0.5439, 0.0603, 0.9951], ["O", 0.5306, 0.3132, 0.1153], ["O", 0.6121, 0.2215, 0.6928], ["N", 0.4517, 0.1035, 0.1923], ["O", 0.7448, 0.0252, 0.7105], ["O", 0.7142, 0.4898, 0.1805], ["Zr", 0.5093, 0.3153, 0.5409], ["O", 0.1961, 0.1328, 0.4771], ["O", 0.0661, 0.2618, 0.978], ["Zr", 0.6049, 0.0659, 0.5951], ["Zr", 0.5479, 0.9571, 0.1534], ["Zr", 0.0261, 0.3229, 0.1477], ["N", 0.4068, 0.6981, 0.5034], ["O", 0.4868, 0.9237, 0.6003], ["O", 0.9161, 0.7438, 0.4077], ["O", 0.1047, 0.7906, 0.2289], ["O", 0.066, 0.6305, 0.5658], ["O", 0.7818, 0.6676, 0.7433], ["Al", 0.4649, 0.1912, 0.0427], ["Zr", 0.224, 0.7171, 0.5384], ["Zr", 0.8604, 0.5974, 0.1335], ["Zr", 0.7003, 0.5731, 0.5943], ["O", 0.2637, 0.4669, 0.2925], ["N", 0.21, 0.8884, 0.0013], ["O", 0.961, 0.9408, 0.027], ["O", 0.7161, 0.2254, 0.2255], ["N", 0.9246, 0.8325, 0.6589], ["N", 0.3751, 0.9579, 0.4013], ["O", 0.1344, 0.4525, 0.0962], ["O", 0.954, 0.1549, 0.1808], ["O", 0.3321, 0.2133, 0.9629], ["Zr", 0.3896, 0.5618, 0.3845], ["Al", 0.204, 0.2829, 0.9074], ["Al", 0.8061, 0.1261, 0.1534], ["Zr", 0.5479, 0.2392, 0.2835], ["N", 0.4711, 0.8355, 0.0594], ["O", 0.186, 0.0547, 0.2453], ["O", 0.4124, 0.145, 0.6055], ["O", 0.9815, 0.539, 0.2755], ["N", 0.203, 0.4359, 0.8563], ["O", 0.218, 0.6559, 0.372], ["Zr", 0.3136, 0.0005, 0.5576], ["Al", 0.3333, 0.082, 0.3011], ["O", 0.3643, 0.4287, 0.5074], ["O", 0.0183, 0.6365, 0.0687], ["Al", 0.3278, 0.7756, 0.0203], ["Zr", 0.0441, 0.1115, 0.3541], ["Zr", 0.5168, 0.839, 0.445], ["Zr", 0.1358, 0.5731, 0.9393], ["O", 0.7917, 0.6922, 0.9892], ["O", 0.5471, 0.2492, 0.9019], ["O", 0.8138, 0.7528, 0.1999], ["O", 0.1148, 0.8722, 0.4863]]}, "run_times": ["r²SCAN and HSE06 on the channel's crystal in our DFT code (4 atoms): 11 s on 16 vCPUs (Intel Xeon).", "melt, quench and vibrations of the glass with PET-MAD, 6 runs (109 atoms): 1,829 to 2,073 s each on 4 vCPUs (AMD EPYC).", "r²SCAN relaxation of the glass in our DFT code, 6 runs (109 atoms): 206 to 485 s each on 16 vCPUs (AMD EPYC, Intel Xeon).", "levels of the glass in our DFT code, once with HSE06 and twice with dielectric-dependent PBE0, 6 runs (109 atoms): 236 to 750 s each on 16 vCPUs (AMD EPYC, Intel Xeon).", "melt and quench of the insulator on the channel with PET-MAD, 10 runs (288 atoms): 1,097 to 1,921 s each on 16 vCPUs (AMD EPYC, Intel Xeon).", "r²SCAN relaxation of the stack in our DFT code, 10 runs (378 atoms): 381 to 958 s each on 16 vCPUs (AMD EPYC, Intel Xeon)."]}